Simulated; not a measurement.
{"material": "amorphous SiO₂/largely crystalline HfO₂ with an oxide layer of 75% Ti and 25% Mo", "family": "dipole layers between amorphous silica and largely crystalline hafnia", "design": {"dopant": "Ti", "codopant": "Mo", "share": 25}, "added_cations_1e14_per_cm2": {"Mo": 1.81, "Ti": 5.44}, "method": "Learned potentials made this structure. NEP89 quenched the two films, and PET-MAD relaxed them, and then, with every mass set to 25 u, melted the middle of the stack at 5000 K, held it at 3200 K for 4.5 ps, cooled it to 1400 K in 9 ps and then to 100 K, and relaxed it. r²SCAN at 500 eV (PAW, Γ point, dipole correction) then relaxed it for up to 12 steps, towards 0.12 eV/Å. Atoms tagged 0 stayed where the potentials put them, and those tagged 2 moved as one body. The undoped stacks' and crystalline oxides' values were calculated beforehand in the DFT code, with the same PAW files. A threshold shift is the vacuum step of a blank, which is the same stack with a layer of HfO₂, less this stack's.", "check_against_measurements": "This method missed its check: for six elements, differences between mean shifts were 0.32 V off, where 0.25 was allowed and predicting no change gives 0.44. That supports a large change's direction, and not its size. The other quantities are unchecked. No measured shift was compared for Mo. Measured with Ti alone, in other stacks: about +0.25 V for 1 nm of its oxide (Maeng et al., Applied Physics Letters 96, 082905, 2010).", "limits": "There is no silicon channel, gate metal or fixed charge, and the layer was put at the interface by hand. The potentials have no explicit long-range electrostatics. PET-MAD's energies favour large dipoles more than r²SCAN's do, so it probably exaggerates differences between layers. The slab's free faces can set its gap. The melt's height is fixed by an assumed volume for each oxide, which the added thickness mostly repeats.", "note": "This is one small glass. Its step scatters from glass to glass by 0.6 to 1.2 V, depending on the layer, so only the mean of many is a prediction. A state's shares are as the DFT code divides it among the atoms, and another division would give other shares.", "zero_of_the_shifts": "The blank only adds HfO₂ to HfO₂, which should shift nothing, yet its vacuum step lies 0.26 ± 0.05 V from that of the stack with no layer, for an unknown cause. So the zero of these shifts is unsure by about that much, and those from the blank were mostly more negative than the measured ones. This layer's mean shift is negative from the blank and positive from the stack with no layer, so the calculation doesn't show which way it moves a threshold.", "threshold_shift_of_all_cells_V": {"mean": -0.128, "standard_error": 0.061, "cells": 125, "mean_from_the_stack_with_no_layer": 0.131}, "r2SCAN": {"vacuum_step_hafnia_less_silica_eV": -0.725, "slab_gap_eV": 1.827, "highest_filled_state_shares": {"O": 0.95, "Si": 0.0, "Hf": 0.04, "Ti": 0.0, "Mo": 0.0}, "lowest_empty_state_shares": {"O": 0.38, "Si": 0.01, "Hf": 0.01, "Ti": 0.02, "Mo": 0.58}, "threshold_shift_V": -0.541, "largest_force_left_eV_per_angstrom": 0.316, "dopants": {"Mo": {"effective_coordination_number": 4.07, "oxygen_bond_angstrom": 1.802, "share_of_its_oxygens_on_Si": 0.22, "share_of_its_oxygens_on_Hf": 0.67}, "Ti": {"effective_coordination_number": 4.63, "oxygen_bond_angstrom": 1.888, "share_of_its_oxygens_on_Si": 0.22, "share_of_its_oxygens_on_Hf": 0.74}}, "Si_O_Si_bridges": 43, "oxygens_on_one_Si": 10, "O_O_bonds": 0}, "structure_from_the_learned_potentials": {"cell_angstrom": [10.5, 10.5, 29.0], "elements": "O O Si O O O O O O Si Si O Si Si Si O O O Si O O O Si O O O Si Si O O Si O O O Si O Si O O Si O O O O O Si O Si O Si Si O O Si Si Si O O O O O Si O O O O Si Si O O O O Hf O O Hf Hf O O Hf O O O Hf O O O O O O O O O Hf O O O Hf Hf O O Hf O Hf O O Hf O Hf O Hf O O O Hf O Hf Hf O O O O O Hf Hf O Hf Hf Hf Hf O O O O O O Hf O O O O Hf O O O Ti O Ti O O Mo Ti O O O O Ti Ti Mo O Ti O O O O O O O O O", "tags": "01111011100000101111101111100001011011100010001001100011011011101101010121122121111122211211222211222111122221212111122222112112111111221122222211111111111111111111111111", "positions_angstrom": [[4.499, 5.243, 7.899], [2.07, 2.699, 9.548], [7.149, 5.935, 12.331], [5.943, 9.286, 13.889], [2.511, 0.988, 12.322], [5.368, 9.921, 7.728], [5.041, 8.795, 16.681], [10.32, 0.778, 11.412], [10.339, 6.545, 10.197], [0.792, 3.009, 8.549], [7.914, 2.068, 6.275], [8.447, 5.785, 8.408], [2.76, 0.124, 5.534], [0.438, 2.083, 5.764], [8.744, 6.462, 9.866], [2.792, 8.955, 5.121], [2.961, 5.029, 10.042], [8.239, 8.037, 10.11], [0.827, 7.21, 11.309], [8.013, 5.554, 10.993], [0.457, 8.746, 11.645], [0.823, 3.657, 5.38], [3.687, 8.145, 10.541], [5.735, 1.183, 9.668], [6.667, 10.012, 11.242], [8.128, 1.567, 10.435], [2.507, 3.664, 10.789], [3.788, 9.513, 7.922], [1.086, 4.467, 7.83], [6.609, 2.054, 5.27], [2.963, 7.455, 5.952], [4.7, 6.988, 9.954], [4.731, 3.863, 5.644], [9.279, 1.699, 15.082], [4.415, 5.45, 9.475], [4.02, 1.155, 5.116], [5.339, 3.718, 11.541], [2.286, 7.383, 10.698], [4.137, 8.742, 11.972], [8.201, 5.135, 6.951], [9.337, 1.757, 5.522], [6.716, 5.608, 6.382], [1.307, 3.824, 11.867], [8.079, 3.522, 6.979], [2.84, 0.066, 7.154], [6.01, 0.874, 8.144], [5.894, 4.911, 12.495], [5.057, 2.26, 5.802], [9.622, 5.495, 6.181], [9.511, 2.137, 11.003], [6.686, 1.122, 10.955], [3.342, 8.028, 7.429], [1.396, 0.926, 5.074], [5.08, 5.308, 6.369], [10.241, 9.966, 12.359], [8.433, 2.424, 13.846], [7.493, 1.018, 7.465], [0.47, 10.409, 13.769], [4.213, 7.274, 14.186], [1.676, 6.366, 5.969], [5.491, 4.368, 10.057], [4.436, 8.738, 13.551], [10.088, 2.944, 9.694], [4.261, 6.503, 5.571], [3.561, 9.405, 9.53], [8.698, 9.302, 12.576], [0.707, 5.04, 6.318], [7.574, 8.699, 11.447], [0.707, 1.94, 7.346], [3.787, 3.3, 11.735], [5.08, 1.998, 7.415], [4.431, 0.571, 17.6], [9.091, 4.644, 22.387], [2.341, 9.768, 18.259], [1.349, 2.502, 14.37], [3.839, 2.058, 23.492], [7.339, 2.058, 23.494], [3.337, 3.474, 17.35], [5.588, 6.007, 23.867], [8.018, 2.355, 16.92], [4.264, 6.178, 17.279], [5.726, 10.148, 20.087], [9.09, 9.668, 20.213], [3.105, 9.512, 16.509], [0.335, 8.781, 22.111], [9.092, 3.202, 23.916], [3.839, 8.78, 22.108], [1.146, 7.431, 19.435], [2.572, 2.099, 19.52], [3.843, 6.058, 21.909], [6.715, 7.501, 12.108], [9.103, 4.024, 16.89], [7.333, 8.779, 22.109], [9.084, 9.893, 22.394], [7.337, 6.06, 21.909], [9.085, 0.758, 23.866], [0.928, 4.789, 17.827], [0.585, 9.235, 19.337], [5.587, 9.896, 22.397], [7.344, 3.53, 22.1], [2.088, 3.2, 23.91], [0.496, 5.623, 19.593], [5.496, 4.573, 20.197], [0.473, 3.626, 16.355], [8.917, 9.492, 15.387], [0.34, 6.061, 21.907], [5.592, 4.646, 22.385], [5.588, 0.762, 23.873], [0.336, 7.303, 23.497], [9.06, 7.421, 18.774], [3.838, 7.304, 23.497], [7.259, 8.875, 17.895], [9.083, 8.448, 23.921], [4.682, 4.539, 15.114], [8.26, 5.415, 15.534], [2.007, 10.058, 20.446], [6.847, 1.468, 19.981], [0.338, 2.057, 23.491], [2.087, 6.004, 23.863], [3.842, 3.528, 22.099], [2.087, 0.758, 23.864], [0.335, 0.81, 21.907], [7.636, 1.085, 13.306], [7.295, 5.032, 19.465], [7.334, 7.304, 23.498], [9.2, 2.924, 12.457], [3.69, 3.678, 19.495], [2.087, 9.892, 22.392], [3.253, 6.294, 15.602], [5.987, 7.094, 17.468], [9.771, 6.677, 16.167], [9.17, 4.947, 20.217], [2.159, 4.729, 20.259], [7.664, 3.061, 18.977], [3.845, 0.81, 21.91], [2.087, 8.447, 23.92], [3.616, 0.473, 19.616], [7.364, 7.277, 15.953], [7.335, 0.81, 21.91], [0.34, 3.53, 22.097], [5.584, 8.451, 23.926], [2.091, 4.644, 22.385], [9.088, 6.006, 23.865], [5.59, 3.204, 23.912], [2.213, 7.833, 16.136], [7.804, 8.411, 19.604], [3.404, 9.802, 14.313], [10.348, 0.288, 16.06], [6.119, 2.343, 11.864], [10.235, 1.751, 17.223], [4.463, 3.082, 16.018], [6.056, 10.322, 17.284], [10.015, 4.413, 14.618], [1.665, 0.372, 15.901], [6.483, 7.036, 19.458], [8.028, 5.899, 13.645], [7.464, 10.1, 14.329], [8.959, 8.087, 16.777], [2.2, 0.984, 13.965], [5.047, 2.123, 19.779], [0.889, 4.684, 13.456], [7.028, 5.319, 17.476], [3.857, 1.821, 14.876], [7.451, 0.784, 18.198], [1.952, 4.867, 14.991], [6.782, 0.561, 15.791], [0.798, 6.337, 12.697], [7.549, 3.398, 14.814], [5.97, 2.78, 16.855], [10.246, 9.496, 17.434]]}, "structure_after_r2SCAN": {"cell_angstrom": [10.5, 10.5, 29.0], "elements": "O O Si O O O O O O Si Si O Si Si Si O O O Si O O O Si O O O Si Si O O Si O O O Si O Si O O Si O O O O O Si O Si O Si Si O O Si Si Si O O O O O Si O O O O Si Si O O O O Hf O O Hf Hf O O Hf O O O Hf O O O O O O O O O Hf O O O Hf Hf O O Hf O Hf O O Hf O Hf O Hf O O O Hf O Hf Hf O O O O O Hf Hf O Hf Hf Hf Hf O O O O O O Hf O O O O Hf O O O Ti O Ti O O Mo Ti O O O O Ti Ti Mo O Ti O O O O O O O O O", "tags": "01111011100000101111101111100001011011100010001001100011011011101101010121122121111122211211222211222111122221212111122222112112111111221122222211111111111111111111111111", "positions_angstrom": [[4.499, 5.243, 7.899], [2.057, 2.691, 9.563], [7.275, 5.856, 12.28], [6.166, 9.12, 13.824], [2.731, 0.915, 12.238], [5.368, 9.921, 7.728], [5.242, 8.604, 16.66], [10.371, 0.795, 11.226], [10.457, 6.461, 10.08], [0.792, 3.009, 8.549], [7.914, 2.068, 6.275], [8.447, 5.785, 8.408], [2.76, 0.124, 5.534], [0.438, 2.083, 5.764], [8.848, 6.412, 9.833], [2.792, 8.955, 5.121], [3.03, 5.004, 10.017], [8.345, 7.977, 10.046], [0.899, 7.234, 11.16], [8.153, 5.478, 10.958], [0.501, 8.797, 11.196], [0.823, 3.657, 5.38], [3.799, 8.105, 10.52], [5.732, 1.144, 9.675], [6.764, 9.94, 11.157], [8.121, 1.569, 10.358], [2.557, 3.661, 10.776], [3.788, 9.513, 7.922], [1.086, 4.467, 7.83], [6.609, 2.054, 5.27], [2.963, 7.455, 5.952], [4.806, 6.955, 9.921], [4.731, 3.863, 5.644], [9.396, 1.496, 14.952], [4.488, 5.418, 9.471], [4.02, 1.155, 5.116], [5.396, 3.668, 11.524], [2.422, 7.314, 10.727], [4.313, 8.658, 11.944], [8.201, 5.135, 6.951], [9.337, 1.757, 5.522], [6.716, 5.608, 6.382], [1.368, 3.911, 11.854], [8.079, 3.522, 6.979], [2.84, 0.066, 7.154], [6.01, 0.874, 8.144], [6.003, 4.855, 12.456], [5.057, 2.26, 5.802], [9.622, 5.495, 6.181], [9.506, 2.134, 10.914], [6.721, 1.065, 10.944], [3.342, 8.028, 7.429], [1.396, 0.926, 5.074], [5.08, 5.308, 6.369], [10.366, 9.938, 12.095], [8.555, 2.289, 13.763], [7.493, 1.018, 7.465], [0.677, 10.264, 13.465], [4.378, 7.143, 14.155], [1.676, 6.366, 5.969], [5.552, 4.317, 10.035], [4.647, 8.6, 13.513], [10.069, 2.995, 9.646], [4.261, 6.503, 5.571], [3.595, 9.376, 9.534], [8.854, 9.245, 12.443], [0.707, 5.04, 6.318], [7.68, 8.638, 11.375], [0.707, 1.94, 7.346], [3.832, 3.29, 11.72], [5.08, 1.998, 7.415], [4.747, 0.381, 17.543], [9.634, 4.267, 22.195], [2.408, 10.081, 18.071], [1.583, 2.293, 14.405], [4.382, 1.68, 23.3], [7.882, 1.681, 23.302], [3.639, 3.211, 17.392], [6.131, 5.629, 23.675], [8.274, 2.295, 16.812], [4.525, 5.939, 17.224], [6.452, 9.722, 19.983], [9.496, 9.327, 20.057], [3.327, 9.459, 16.449], [0.878, 8.403, 21.919], [9.635, 2.824, 23.724], [4.382, 8.402, 21.916], [1.278, 7.257, 19.094], [3.005, 1.936, 19.68], [4.386, 5.681, 21.716], [6.857, 7.422, 12.047], [9.39, 3.938, 16.776], [7.876, 8.401, 21.917], [9.626, 9.515, 22.202], [7.88, 5.682, 21.716], [9.627, 0.381, 23.674], [1.326, 4.626, 17.618], [0.964, 9.109, 19.264], [6.13, 9.519, 22.205], [7.886, 3.152, 21.908], [2.631, 2.822, 23.718], [0.999, 5.378, 19.436], [6.064, 4.291, 20.042], [0.728, 3.513, 16.163], [9.065, 9.35, 15.36], [0.882, 5.683, 21.715], [6.134, 4.269, 22.193], [6.13, 0.384, 23.681], [0.879, 6.926, 23.305], [9.021, 7.014, 18.607], [4.38, 6.927, 23.305], [7.486, 8.706, 17.823], [9.626, 8.07, 23.729], [4.741, 4.306, 15.061], [8.452, 5.302, 15.452], [2.712, 9.398, 20.234], [7.404, 1.285, 19.83], [0.88, 1.679, 23.298], [2.63, 5.627, 23.671], [4.384, 3.151, 21.906], [2.63, 0.38, 23.672], [0.878, 0.432, 21.715], [7.735, 0.984, 13.176], [7.845, 4.978, 19.311], [7.876, 6.926, 23.306], [9.246, 2.866, 12.38], [4.258, 3.458, 19.433], [2.63, 9.514, 22.2], [3.454, 6.161, 15.598], [6.217, 6.901, 17.445], [9.993, 6.534, 16.022], [9.712, 4.634, 20.026], [2.705, 4.537, 20.058], [8.102, 2.904, 18.853], [4.388, 0.432, 21.717], [2.63, 8.07, 23.727], [3.95, 0.316, 19.487], [7.565, 7.116, 15.914], [7.877, 0.432, 21.718], [0.882, 3.152, 21.904], [6.127, 8.073, 23.734], [2.634, 4.266, 22.193], [9.63, 5.629, 23.673], [6.133, 2.826, 23.72], [2.519, 7.716, 16.276], [7.893, 8.286, 19.614], [3.604, 9.654, 14.268], [10.464, 0.096, 16.072], [6.132, 2.274, 11.864], [10.483, 1.653, 17.073], [4.679, 2.851, 15.992], [6.357, 10.114, 17.146], [10.185, 4.275, 14.467], [1.713, -0.003, 15.67], [6.664, 6.854, 19.452], [8.172, 5.797, 13.575], [7.681, 9.988, 14.243], [9.173, 7.864, 16.805], [2.347, 0.783, 13.867], [5.561, 1.772, 19.663], [0.963, 4.875, 13.355], [7.247, 5.115, 17.365], [3.995, 1.545, 14.953], [7.792, 0.628, 17.992], [2.083, 4.873, 14.835], [6.88, 0.412, 15.632], [0.758, 6.535, 12.631], [7.735, 3.281, 14.769], [6.227, 2.635, 16.797], [10.408, 9.302, 17.423]]}, "run_times": ["melt and quench of 2 cells with the learned potential PET-MAD, 64 runs (170 atoms): 2,052 to 5,872 s each on 4 vCPUs (AMD EPYC, Intel Xeon).", "r²SCAN relaxation, 127 runs (170 atoms): 117 to 719 s each on 16 vCPUs (AMD EPYC, Intel Xeon).", "HSE06 single point, 4 runs (170 atoms): 478 to 1,026 s each on 16 vCPUs (AMD EPYC, Intel Xeon)."]}